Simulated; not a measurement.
{"formula": "CHCl3", "space_group": "Pnma", "property": "spin–orbit splittings at the band edges", "method": {"name": "r²SCAN with spin–orbit coupling", "program": "dft", "known_error": "In our tests on 11 semiconductors with no atom heavier than tellurium, r²SCAN's split-off energies were typically 5% under the measured ones (in Carrier and Wei, arXiv:cond-mat/0403409), while its gaps are usually too narrow, and its spin splittings have had only one test against measurement (Sakano et al., arXiv:1205.3005)."}, "notes": ["The bands, and so the gap, were made self-consistent with spin–orbit coupling, with no atom moved.", "The crystal has an inversion, which with time reversal keeps every level twofold, so no band's spins are split.", "Coordinates of k are in the reciprocal axes of the conventional cell.", "The remaining notes are on the crystal's structure and ground state.", "In a crystal of molecules, the gap in r²SCAN+rVV10 was typically 35 to 45% narrower than by G₀W₀ in our tests."], "structure": {"cell": {"a": 7.252, "b": 9.292, "c": 5.745}, "sites": [["C", "4c", 0.0858, 0.25, 0.0214], ["H", "4c", 0.4403, 0.25, 0.4339], ["Cl", "4c", 0.1027, 0.25, 0.7138], ["Cl", "8d", 0.1877, 0.0941, 0.1431]], "relaxed_in": "r²SCAN+rVV10", "starting_structure": "a measured one from the Crystallography Open Database"}, "values": {"r²SCAN_gap_without_the_coupling_eV": 5.02, "r²SCAN_gap_with_the_coupling_eV": 5.02, "valence_top_at": "near k = (0, 0, 0.29)", "conduction_bottom_at": "near k = (0, 0, 0.35)", "valence_spin_splitting_meV": 0, "valence_spin_splitting_coefficient_α_eV_Å": 0, "conduction_spin_splitting_meV": 0, "conduction_spin_splitting_coefficient_α_eV_Å": 0}, "ground_state": {"method": "r²SCAN+rVV10", "program": "dft", "energy_above_hull_meV_per_atom": 60, "magnetic_order": "none"}, "notes_on_the_results": {"notes": ["Without the coupling, neither edge is a threefold level that lies clear of the other bands, so no split-off energy is given.", "The remaining notes are on the crystal's structure and ground state.", "Its volume ends 5% smaller than in the measured structure from which it began. The calculation leaves out thermal and zero-point expansion."]}, "run_times": {"this_property": ["r²SCAN single point, 2 runs (20 atoms): 11 s (24 k-points) and 18 s (96 k-points) on 4 vCPUs (AMD EPYC).", "r²SCAN single point with band energies (20 atoms, 24 k-points, bands at 58 k-points): 9 s on 16 vCPUs (AMD EPYC).", "r²SCAN single point with band energies, 2 runs (20 atoms, 24 k-points): 10 s (bands at 7 k-points) and 14 s (bands at 21 k-points) on 4 vCPUs (AMD EPYC).", "r²SCAN+SOC single point with band energies (20 atoms, 24 k-points, with a search for the band edges over many further k-points): 11 s on 16 vCPUs (AMD EPYC).", "Together these used 8.9 vCPU-minutes."]}}